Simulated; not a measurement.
{"formula": "As2Se2S", "space_group": "R3m", "property": "Raman spectrum", "method": {"name": "harmonic modes at Γ, from force constants by displacements in r²SCAN+rVV10, and Born charges and Raman tensors by perturbation theory in r²SCAN, with Placzek's formula for a powder's areas at 532 nm and 300 K, off resonance", "program": "The DFT code, with our own scripts for the modes, their symmetries and their areas", "known_error": "In our tests on 40 insulators, half of 110 measured Raman lines were met within 1.4%, and nine in ten within 7%; none of those crystals had an imaginary mode at Γ."}, "notes": ["Strongest means of largest area. Widths aren't calculated, and a narrow line may stand taller.", "A mode whose frequency is imaginary or zero has no Raman strength.", "Only a few kinds of bond are examined in naming a mode's motion, so it may also stretch others.", "Polar modes are given at their transverse frequencies, with only the Raman area that is scattered within about 15 cm⁻¹ of those. Their longitudinal and oblique waves scatter at other frequencies, and are left out of the lines, the total and the shares.", "A negative frequency is an imaginary one.", "Stability away from Γ wasn't calculated."], "caution": "Some of these results are doubtful; see the notes after them.", "structure": {"cell": {"a": 3.719, "c": 27.732}, "sites": [["As", "3a", 0, 0, 0], ["As", "3a", 0, 0, 0.2053], ["Se", "3a", 0, 0, 0.3865], ["Se", "3a", 0, 0, 0.602], ["S", "3a", 0, 0, 0.8248]], "relaxed_in": "r²SCAN+rVV10", "starting_structure": "a calculated one from the Open Quantum Materials Database"}, "values": {"lines_allowed_by_symmetry": 8, "strongest_line_cm-1": null, "strongest_line_percent_of_area": null, "strongest_line_efficiency_1e-9_per_cm_per_sr": null, "total_efficiency_1e-9_per_cm_per_sr": null, "lines": [{"frequency_cm-1": -63, "symmetry": "E", "area_percent_of_strongest": null, "kinetic_energy_and_motion": "As 57%, Se 28%; stretches As–Se"}, {"frequency_cm-1": 70, "symmetry": "E", "area_percent_of_strongest": null, "kinetic_energy_and_motion": "As 73%, Se 15%"}, {"frequency_cm-1": 114, "symmetry": "A1", "area_percent_of_strongest": null, "kinetic_energy_and_motion": "As 47%, Se 39%"}, {"frequency_cm-1": 152, "symmetry": "E", "area_percent_of_strongest": null, "kinetic_energy_and_motion": "Se 83%, As 17%"}, {"frequency_cm-1": 175, "symmetry": "A1", "area_percent_of_strongest": null, "kinetic_energy_and_motion": "Se 74%, As 17%; stretches As–Se"}, {"frequency_cm-1": 184, "symmetry": "E", "area_percent_of_strongest": null, "kinetic_energy_and_motion": "S 64%, Se 27%; stretches As–S and As–Se"}, {"frequency_cm-1": 247, "symmetry": "A1", "area_percent_of_strongest": null, "kinetic_energy_and_motion": "As 55%, Se 37%; stretches As–Se"}, {"frequency_cm-1": 298, "symmetry": "A1", "area_percent_of_strongest": null, "kinetic_energy_and_motion": "S 60%, As 36%; stretches As–S"}], "optical_modes_by_where_symmetry_allows_them": {"Raman and infrared": "4A1 + 4E"}, "mean_electronic_permittivity": 24.58}, "ground_state": {"method": "r²SCAN+rVV10", "program": "dft", "energy_above_hull_meV_per_atom": 79, "magnetic_order": "none"}, "notes_on_the_results": {"notes": ["By the unsettled areas, the line of largest area above 50 cm⁻¹, at 70 cm⁻¹ and of symmetry E, has an efficiency of 206740 × 10⁻⁹ per cm and steradian, and 27% of the area of all the transverse lines above 50 cm⁻¹. Together, they have 756452 × 10⁻⁹ per cm and steradian.", "The line at 184 cm⁻¹ is 98% as strong as the strongest, so a small error could make them change places.", "No strongest line or area counts as a value, since the structure is unstable as calculated.", "For the three strongest lines by the unsettled areas, the sites with at least 15% of the kinetic energy are: As1 (45%) and As2 (28%) in the E line at 70 cm⁻¹; S (64%) and Se2 (21%) in the E line at 184 cm⁻¹; Se1 (49%) and Se2 (34%) in the E line at 152 cm⁻¹. An element's sites are numbered in the structure's order.", "With a least direct gap of only 0.86 eV in r²SCAN+rVV10, the Raman strengths are rough, and in our test a gap of 1.2 eV gave ZnO the wrong strongest line. They grow fast as a gap narrows, so any error in the gap shows in them, and a laser of 2.33 eV that is near the real gap, or above it, gives other strengths, by resonance.", "An imaginary frequency means that in r²SCAN+rVV10 the crystal would distort along that vibration. Moving the atoms along the vibration at 63i cm⁻¹ would lower the space group to Cm, or further, depending on how its components are combined.", "The remaining notes are on the crystal's structure and ground state.", "Another structure of this formula, one from our own calculations in space group P1, lies 77 meV per atom below the crystal.", "At its size, the gap in r²SCAN+rVV10 is typically 20 to 40% too narrow, by our tests, and can be under half the real one."]}, "run_times": {"this_property": ["r²SCAN+rVV10 finite-difference Γ-point phonons with their ground state (5 atoms, 338 k-points): 25 s on 16 vCPUs (AMD EPYC).", "r²SCAN DFPT permittivity and Born charges with their ground state (5 atoms, 338 k-points, 1,728-point k-mesh for the density and further k-points of its own for the field's response): 39 s on 16 vCPUs (AMD EPYC).", "r²SCAN DFPT Raman tensors and χ⁽²⁾ with their ground state (5 atoms, 6×6×6 k-mesh, 18×18×18 k-mesh for the density and further k-points of its own for the field's response): 3.4 min on 16 vCPUs (AMD EPYC).", "Together these used 71 vCPU-minutes."]}}